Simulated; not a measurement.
{"formula": "InGa3N4", "space_group": "P-43m", "property": "point defect", "of": {"defect": "Ce on In's site"}, "method": {"name": "r²SCAN supercell at one k-point, searched from several starting structures in PBEsol, corrected for its size, and set against HSE06's band edges", "program": "VASP 6.6.1, with our DFT code for the band edges and the permittivity, and pydefect 0.10.1 for the correction", "known_error": "Levels of a 4f shell weren't checked against measurement, but in r²SCAN Eu's lay 1.1 and 2.9 eV nearer the valence band, in two crystals, than an empirical model of spectra puts them; formation energies were 0.5 eV off for Schottky and Frenkel pairs, nearly all in halides, and a like calculation of neutral oxygen vacancies was 0.8 eV off."}, "notes": ["Charges from +1 to −1 were calculated, in a supercell of 72 atoms whose images lie 10.3 Å apart. There, at one mean-value k-point, away from Γ, VASP relaxed eleven defect structures with PBEsol, and then, with r²SCAN, the best at each charge that the defect held. A relaxation stops, often at its first step in the second functional, once it is predicted to gain under 4 meV more in the first or 8 meV in the second, and that gain is counted. One that runs out of steps may have up to 50 meV left. The size correction (after Kumagai and Oba) uses a static permittivity of 11.0.", "Only the nearest neighbours are listed, so longer bonds may be left out.", "The remaining notes are on the crystal's structure and ground state.", "The gap in r²SCAN is typically 20 to 30% too narrow, by our tests."], "caution": "Some of these results are doubtful; see the notes after them.", "values": {"host_band_gap_eV": 2.14, "stable_charges": [1, 0], "further_charges_may_be_stable": true, "transition_levels": [{"charges": "+1/0", "above_valence_band_eV": 1.54, "below_conduction_band_eV": 0.61, "kind": "electron localised at the defect"}], "formation_energy_with_fermi_level_at_valence_band_top_eV": {"+1": 0.11, "0": 1.65}, "formation_energy_with_fermi_level_in_mid_gap_eV": 1.18, "growth_for_these_energies": {"chemical_potentials_from_elements_at_0_K_eV": {"Ce": -3.43, "In": 0.0}, "in_equilibrium_with": ["the phases into which the crystal would decompose, in its place", "elemental In", "solid InN from the Materials Project", "solid Ce₃N₄ (structure by analogy)"]}, "unpaired_electrons": {"+1": 0, "0": 1}, "capture_of_a_carrier": {"charge_before": 0, "captures": "hole", "zero_phonon_line_eV": 1.54, "relaxation_energy_eV": 0.33, "mean_phonon_energy_meV": 74, "huang_rhys_factor": 4.5, "classical_barrier_to_nonradiative_capture_eV": 1.08, "emission_peak_if_radiative_eV": 1.2, "emission_width_at_300_K_eV": 0.39}}, "structure": {"cell": {"a": 4.623}, "sites": [["In", "1a", 0, 0, 0], ["Ga", "3c", 0, 0.5, 0.5], ["N", "4e", 0.2645, 0.2645, 0.2645]], "relaxed_in": "r²SCAN", "starting_structure": "a calculated one from the Alexandria database"}, "ground_state": {"method": "r²SCAN", "program": "our DFT code", "energy_above_hull_meV_per_atom": 55, "magnetic_order": "none"}, "notes_on_the_results": {"notes": ["Aligned by the mean electrostatic potential, HSE06's valence-band top lies 0.53 eV below r²SCAN's, and its conduction-band bottom 0.24 eV above r²SCAN's, whose gap is 1.37 eV with the supercell's settings. Unless it is said below, a deep level stays put while those edges move, so its depth changes by that edge's shift.", "At the level (+1/0) the electron is localised on a single Ce (one with 4 N neighbours). Its energy is taken from the orbital that it fills, in the distorted cell with that orbital empty, since r²SCAN would spread it out, and moves with the conduction-band bottom from r²SCAN to HSE06. It isn't known whether the defect can turn negative, since no starting structure put a second electron into the first one's distortion.", "At a charge of +1, it has 4 N at 2.19 Å, where In had 4 N at 2.12 Å. At a charge of 0 the defect has the localised electron. 98% of its orbital is on one Ce. The Ce's 4 bonds to N, of 2.19 Å, lengthen by 0.05 Å.", "By these energies the crystal can't form from N₂ at 1000 K and 1 bar (−1.03 eV for N), so, of the growths that its competing phases allow, the one that needs the least of that gas is taken, whether or not it is the best. These energies put the crystal 55 meV per atom above its competing phases of other formulas, so it is taken as level with them, which narrows the chemical potentials' range or fixes them.", "At a charge of 0 the defect can capture a hole from the valence-band top, which frees 1.54 eV. The atoms then move, by 0.7 amu^½ Å in mass-weighted distance, and give 0.33 eV to phonons, so the emission peaks at 1.20 eV. Of that relaxation, 0.14 eV is the correction for the cell's size, mostly for the ions' polarisation beyond it. The motion and its forces are only those within the cell. By the forces that set off that motion, the phonons' mean energy is 74 meV, and so the Huang–Rhys factor is 4.5. That makes the band 0.37 eV wide at half its height in the cold, and 0.39 eV at 300 K. The two states' parabolas cross 1.1 eV up, which is the classical barrier to capture without light. Any error in HSE06's gap passes into these energies. Stiff modes rule the phonons' mean energy, so the Huang–Rhys factor is a lower bound. This isn't the light of a transition within Ce's own d or f shells, which wasn't calculated. In our tests in GaN, this method's emission peaks were 0.15 to 0.9 eV too low.", "Where Ce has a partly filled d or f shell, its levels are less sure, since r²SCAN misplaces such a shell. Spin–orbit coupling is left out, though it is strong in the f shell of Ce. At a charge of −1 the extra electrons spread widely from each of the search's usual starting structures that settled in PBEsol, whose conduction band lies too low. So four distorted starting structures were relaxed again at a k-point where that band lies 0.93 eV higher. None gave a settled structure with those electrons localised in the gap. A DX centre isn't ruled out.", "No growth is in equilibrium with so unstable a crystal. Its own atoms' chemical potentials are on average 0.05 eV higher than those that are used, and one element's may be many times that, which would shift the formation energies, but not the levels."]}, "run_times": {"this_property": ["Our DFT code, r²SCAN single point (8 atoms, 5×5×5 k-mesh): 5 s on 4 vCPUs (Intel Xeon Platinum 8375C).", "Our DFT code, HSE06 single point (8 atoms, 128 k-points): 11 s on 16 vCPUs (AMD EPYC).", "Our DFT code, r²SCAN single point with band energies (8 atoms, 256 k-points, bands at 4 k-points): 3 s on 4 vCPUs (Intel Xeon 6975P-C).", "Our DFT code, r²SCAN DFPT Γ-point phonons, permittivity and Born charges with their ground state (8 atoms, 256 k-points, further k-points of its own for the field's response): 55 s on 4 vCPUs (Intel Xeon 6975P-C).", "pydefect, finite-size charge corrections, 17 runs: 2 to 3 s each on 4 vCPUs (AMD EPYC), summing to 37 s.", "Its runs, timed or not, include those on the perfect crystal, and any on an element, but not those behind its hull of competing phases."]}}